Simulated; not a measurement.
{"formula": "TbPO4", "space_group": "I4_1/amd", "property": "how the gap and the moments change with volume and pressure", "method": {"name": "a calculation under pressure, starting from the crystal as relaxed in PBE", "program": "our DFT code", "run_in": "PBE", "as_run": ["Our DFT code calculated the response to pressure, in PBE."], "in_general": "The crystal is held at 2% less and more volume, or 1% if its gap is narrow, with its shape and atoms relaxed, in the ground state's own method and magnetic order. The gap is that method's own, and not a hybrid's. No slope counts where the two sides differ widely, as when another band edge or spin state takes over. Our DFT code or VASP gives each cell's forces, stress, moments and levels. Our DFT code relaxes the atoms, and our own scripts do so for VASP, whose stress they correct for its cutoff. They also choose the cells and take differences.", "caveats": ["Our PAW files hold the 4f electrons of Tb in the core, as those of a trivalent ion, so its 4f moments and levels are left out unless a method treats that shell by name."]}, "notes": ["Our DFT code calculated the response to pressure, in PBE."], "values": {"gap's_slope_with_the_logarithm_of_the_volume_in_eV": -7.24, "gap's_slope_with_pressure_in_meV_per_GPa": 56.2, "least_direct_gap's_slope_with_the_logarithm_of_the_volume_in_eV": -7.24, "growth_of_the_moments_for_1%_more_volume_in_%": null, "bulk_modulus_under_hydrostatic_pressure_in_GPa": 129}, "structure": {"origin_choice": 2, "cell": {"a": 7.005, "c": 6.081}, "sites": [["Tb", "4a", 0, 0.75, 0.125], ["P", "4b", 0, 0.25, 0.375], ["O", "16h", 0, 0.0763, 0.2153]], "relaxed_in": "PBE", "starting_structure": "a measured one from the Crystallography Open Database"}, "notes_on_the_results": {"notes": ["Under pressure: with 2% less and more volume (steps of 0.02 in ln V), and the shape and atoms relaxed, the pressure changes by +2.75 and −2.41 GPa, which is a bulk modulus of 129 GPa. Each 1% of volume changes a by 0.43% and c by 0.14%.", "The PBE gap changes by +146 meV when squeezed and by −144 meV when stretched, so dE/d ln V is −7.24 eV and dE/dP is 56.2 meV per GPa.", "The gap stays direct, so the least direct gap has the same slope."]}, "run_times": {"this_calculation": ["Our DFT code, PBE relaxation in a fixed cell, 5 runs (12 atoms, 256 k-points): from 9 s (1 step) to 56 s (5 steps) on 4 vCPUs, summing to 1.9 min.", "Our DFT code, PBE single point with band energies, 3 runs (12 atoms, 4×4×4 k-mesh, bands at 38 k-points): 5 to 12 s each on 4 vCPUs, summing to 24 s.", "Together these used 9.3 vCPU-minutes."]}}